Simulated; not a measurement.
{"film": "W", "face": "W(110)", "precursor": "WF6", "co_reactants": ["SiH(CH3)3"], "about": "A calculated cycle of thermal atomic layer deposition (ALD), in growth on one face of the film itself, so it says nothing of nucleation on another material. Its values are calculated, and use a measurement only where they say so. The precursor and the process may never have been tried, and volatility wasn't calculated. * marks an adsorbed species, (g) a gas and (s) a solid. Formulas show which atoms are joined, and no multiple bonds.", "caveat": "In rev-vdW-DF2's tests of this slab with Cl, CO and an adatom, a finer k-mesh than the energies' moved an energy of adsorption by up to 0.04 eV (2.1%), a wider cell (where the site was the same) by 0.010 eV (0.5%), and more held layers by 0.02 eV (0.8%), where the percentages are of those energies' mean size.", "series": ["Thermal ALD on W(110) with SiH(CH3)3, in which the metal's precursor changes", "Thermal ALD on W(110) from WF6, in which the co-reactant changes", "Thermal ALD from WF6 and SiH(CH3)3, in which the film or its face changes"], "conditions": "WF6 at 10 Pa for 2 s, then SiH(CH3)3 at 100 Pa for 10 s, each followed by 5 s in vacuum.", "method": {"slab": "The slab was cut from the crystal at rev-vdW-DF2's lattice (a = 3.172 Å), and is 6.7 Å thick, with its lowest 50% of atoms held.", "dft": "Plane-wave PAW DFT in our DFT code. Each adsorbed fragment and each step was calculated alone on a slab about 11 to 14 Å wide. Learned potentials proposed poses and paths, and rev-vdW-DF2 gave the structures and the adsorbates' harmonic vibrations. r²SCAN+rVV10, optB88-vdW and RPBE are single points on those. optB88-vdW is close kin to rev-vdW-DF2, so their agreement shows little. RPBE has no dispersion, and can leave a molecule unbound on those structures, which acts as a false barrier to its landing, so its kinetics means little for bulky precursors.", "network": "The steps were listed by rule: the loss of each ligand, the scissions of small fragments, chosen transfers of H and of ligands, and the ways to volatile products. A step outside that list may be faster. A metal complex or silane that any of our cycles doses is taken only in the pose in which it lands, even where a step makes it on the face. Some have a form that is lower by 0.2 to about 2 eV, so such a step can be far too slow. No step here joins C* to C2*, which can matter. ", "rates": "Harmonic transition-state theory, on the adsorbates' own modes less a saddle's lowest, with those under 50 cm⁻¹ raised to that, and ideal gases with their full entropy. There's no tunnelling, and equivalent paths count once. Diffusion and a molecule's landing in its adsorbed state are assumed to have no barrier. An atom joins or leaves a solid, with no barrier, as a bare adatom. On a flat face a lone one usually lies well above the solid, so the last ligand may leave more easily at a real step or island. A metal atom can also do so with one of the face's O, as at a kink, and in a further run with one halogen. Either can give etching, which may or may not be real. Where DFT's layers of a compound film's own elements, or of Al or Zn, gather into islands, atoms also pass straight between those and the solids, which can speed etching as well as growth, though a step's values are a lone adatom's. Other atoms first have to leave theirs.", "simulation": "Our own mean-field rate equations, with 15 sites a nm² and nothing fitted to measurements, ran from the clean face for up to 100 cycles. Residues can go on building up for thousands, so even a growth that isn't marked as still changing may later fall, or stop. By-products never return, one with a metal, Si or B but no C or H leaves no faster than its vapour pressure in that functional allows (where it isn't also a reactant, and the calculated solids and 100 Pa of O2 can make it up; RPBE's is often many powers of ten above the others', and can give false etching), and the face keeps its structure. In a cycle, residues stay on top and block the face, and a solid that their chemical potentials favour is only noted. The precursor was also run by itself, on the steps that all its cycles on this face share, and once more with its metal's carbides, nitrides, oxides and phosphides free to grow and one atomic layer of the film within reach. Any carbon of its own can also become graphite, with no barrier, in a third such run, and in no other. In those three its own O, and its N except on a nitride, are crowded as its other fragments are. No other solid has a surface of its own, so the model can miss the growth of an oxide that ends a real window. The cycles ended sooner only where they repeated exactly, or were very slow to integrate. Any others are marked as still changing if their deposit varied by over 5% plus 0.005 atoms a nm² in the last 30, unless they swing. A swing's mean can depend on the time steps. Si or B that nothing takes up stays adsorbed, so its dose limits itself by assumption. Bare foreign adatoms that are under 1e-20 a site name no solid, unless the face also holds islands of them, or bare carbon chains.", "crowding": "A fragment's binding weakens as in DFT's layers of it, or of one with the same two or more atoms other than H, and steeply beyond the densest, which a small cell can make too sharp for a large ligand. Any other, and NH3, is raised by the layer's spreading pressure times its van der Waals footprint, and if it's volatile by at most its binding. Any attraction in DFT's layers is left out, unless single atoms gather into islands. A gas with a calculated vapour pressure counts as volatile above 1e-4 Pa, a sharp switch that can itself start or stop the growth. Only this cycle's own layers lend their curves, so another cycle on this face may crowd the same fragment differently. A molecule that may lie on top of the layer takes almost no room, so one that evaporates slowly can pile up past a layer. A metal complex's saddle is raised as its reactants are, and any other by the mean of its two sides. There are no hydrogen bonds between unlike species, so NH3 and H2O are hindered too much. In 5678 of our rev-vdW-DF2 calculations of a fragment or a saddle in a layer of another, made after this rule was chosen, the mean rise was 0.52 eV, and 0.80 eV by this rule, whose mean error was 0.50 eV (77% of the rises' mean size). 40% of those layers were of O, CO, Cl or F, and 75% on pure metals. A full layer can jam, since a step's products need their whole size in it, which can give a false lack of growth. Growth can be very sensitive to those sizes: making one residue 7% smaller cut one cycle's a hundredfold, and giving fragments that differ only in H their own sizes, in place of one, moved some onsets by over 200 K, in several functionals alike. The model also assumes that H crowds only H, that bare metal atoms crowd only each other, that a co-reactant's own O, N, halogen, Si, B, Al or Zn species crowd only each other (but for O beside a halide or oxide precursor), and that all the rest crowd each other. In DFT's layers those groups do crowd each other. The assumption stands in for a real layer's defects and for reactions on top of it, so the groups' amounts can add up to more than a real face holds. One further run has a single group."}, "checks_against_measurements": ["This model missed our pass mark against published processes (70% of each outcome right, and temperatures within 50 K, better than guessing their median and 75% in order). So did an earlier version, whose cases guided its changes. It ran at its own doses, on flat faces, and is fitted to no case, but wasn't built blind to any. Growth counted, self-limited or not, at any temperature that the paper tried, unless one foreign solid stayed favoured. The figures are rev-vdW-DF2's. Its new cases are too few for a pass. Of 6 processes that grew the metal, it grew it in 3, but all of those are just old cases with one more dose. In 6 that grew an oxide or a nitride, it grew no metal, but nothing else either. For 7 precursors, its temperatures of decomposition were a mean 219 K from the published ones (42% of the absolute temperature; +162 K with its sign), or 120 K (23%; +40 K) if their carbon can become graphite, against 85 K for guessing their median. Many of the published ones are only upper bounds, and one is disputed. On the old cases, which are no test of the changes, it grew the metal in 19 of the 24 that did (RPBE in 4, and rev-vdW-DF2 in 2 if every adsorbate crowds every other), and wrongly in 3 of the 11 that didn't. It was off by 78 K (16%; +58 K) in 18 lowest reported temperatures of growth, against 47 K for guessing, and by 267 K (50%; +255 K) in 8 of decomposition, or 126 K (24%; +37 K) with graphite, against 86 K. Temperatures outside 50 to 650 °C count as those ends, and without graphite 9 of the 15 precursors didn't decompose below 650 °C. Most of the processes that grew the metal burn the ligands of Ru, Rh or Ir, and none confirms the model's growth from a chloride, or of a silicide or an aluminide.", "The model also missed our pass mark on published processes for Co, Cu, Ni, Pt, W and four nitrides, with no silicide or aluminide among them. They were listed beforehand, but the model was then changed after runs on closely related cycles, and a few weren't calculated. In rev-vdW-DF2 it grew the metal in 13 of 15 that did (7 if every adsorbate crowds every other, and 4 in RPBE), though two of those were only a Cu precursor's own decomposition. The count stayed at 13 until more of nitrogen's steps were added, which made it 14, but that came after these results had been seen, so the gain is no test. It grew the metal in just 2 of 12 more that had been set aside as poorer tests. It grew a conducting nitride in 2 of 10 that did, and only from 450 °C. Of 28 that gave an oxide, another nitride or nothing, it wrongly grew the conductor in 11 (4 with that crowding), and nothing in 14. With O₂ or O₃ as the only co-reactant, all 12 processes of Co, Cu, Ni and W really gave oxides, but it gave the metal in 7. It was off by a mean 122 K (23% of the absolute temperature; +89 K with its sign) in 11 lowest reported temperatures of growth, most of all on the nitrides, against 79 K for guessing their median. In 11 temperatures of decomposition, many only bounds and none on Cu or Ni, it was off by 264 K (51%; +264 K), or 135 K (26%; +84 K) with graphite, against 66 K. Those figures count as 650 °C the 2 that didn't grow below that, and the 7 that didn't decompose (1 with graphite).", "Against the tabulated enthalpies of 26 whole reactions of 12 precursors (halides, carbonyls and RuO₄), for each molecule of precursor, the mean absolute error was 1.57 eV (47% of the mean size) in rev-vdW-DF2, 1.59 (47%) in r²SCAN+rVV10, 1.94 (57%) in optB88-vdW and 1.76 (52%) in RPBE. Every one was too far uphill in every method, so the methods' spread doesn't show this error. VASP repeated three of them in all but RPBE, and was a further 0.05 to 0.36 eV uphill (2% to 13% of the error). In rev-vdW-DF2, 93 differences between them of over 0.3 eV (5.1 on average) were 15% off, and 95% had the right sign. So rev-vdW-DF2 missed our pass mark (0.5 eV and 15%). For 3 that burn two precursors' ligands, the mean absolute error was 5.53 eV (8.9% of the mean size) in rev-vdW-DF2, 4.46 (7.1%) in r²SCAN+rVV10, 5.67 (9.1%) in optB88-vdW and 4.88 (7.8%) in RPBE. So rev-vdW-DF2 missed our pass mark (the same).", "Against 15 barriers of small molecules on Ru, Rh, Ir and NiAl, derived from measurements (three are those of functionals that match molecular beams, one of them RPBE), the mean absolute error was 0.41 eV (46% of the mean size) in rev-vdW-DF2, 0.50 (55%) in r²SCAN+rVV10, 0.35 (39%) in optB88-vdW and 0.16 (18%) in RPBE. On average rev-vdW-DF2 put the 7 from the gas 0.56 eV (77%) too low, the 5 splittings on the surface 0.29 eV (31%) too low and the 3 recombinations 0.28 eV (22%) too high. In rev-vdW-DF2, 29 differences between them of over 0.2 eV (0.87 on average) were 58% off, and 86% had the right sign. So rev-vdW-DF2 missed our pass mark (0.2 eV and 25%, with differences under 50% off and 85% right in sign). RPBE met it. Trends between faces are barely tested. No measured case had a halogen, a precursor or a large ligand, or was on Mo or a silicide.", "Against 9 binding energies of H, O and small molecules on Ru, Rh and Ir, derived from measurements, the mean absolute error was 0.33 eV (29% of the mean size) in rev-vdW-DF2, 0.49 (43%) in r²SCAN+rVV10, 0.33 (29%) in optB88-vdW and 0.29 (25%) in RPBE. In rev-vdW-DF2, all of them were too strong. RPBE's error is mostly that of NH₃ and two alkanes, which it binds too weakly or not at all. In rev-vdW-DF2, 7 differences between them of over 0.2 eV (0.61 on average) were 25% off, and 100% had the right sign. So rev-vdW-DF2 missed our pass mark (0.2 eV and 25%, with differences under 50% off and 85% right in sign). Trends between faces are barely tested. No measured case had a halogen, a precursor or a large ligand, or was on Mo or a compound."], "this_network": {"fragments": 58, "steps": {"with a saddle": 79, "with no saddle on their lowest proposed path": 1, "with an estimated top": 8, "dropped, since a fragment of theirs falls apart by itself": 2}, "layers": 11}, "how_steps_are_given": "Each functional's list is the reaction energy and the barrier (electronic, in eV), and log10 of the rate constant per second at 200, 300 and 400 °C. All are for the bare face, and count from reactants that lie apart, so crowding changes them. A rate is the constant times each reactant's coverage, and a landing's is for one site at its dose's pressure. The bonds and the prefactor are rev-vdW-DF2's, and the prefactor goes with the electronic barrier at 300 °C. The lists of fastest steps rank only scissions, chosen transfers and desorption, and not additions or most other reverse steps, which may be faster.", "cycle": {"simulation": "rev-vdW-DF2's at 400 °C", "outcome": "no growth of W, with solid C favoured", "route": "A closed route for one unit of film, which doesn't run at any useful rate. It's pieced together from the commonest steps in any of that simulation's cycles, with a preference for taking up a co-reactant and for ordinary by-products.", "net": {"reaction": "WF6(g) + 6 SiH(CH3)3(g) → W(s) + 6 SiF(CH3)3(g) + 3 H2(g)", "electronic energy, and free energy at 200, 300 and 400 °C with each gas at 1 bar, in eV": {"rev-vdW-DF2": [-5.57, -6.76, -6.98, -7.22], "r²SCAN+rVV10": [-5.9, -7.09, -7.31, -7.55], "optB88-vdW": [-5.43, -6.63, -6.85, -7.09], "RPBE": [-4.98, -6.17, -6.39, -6.63]}, "agreement": "The functionals agree on the sign at 300 °C, where they differ by up to 0.92 eV, or 13% of its mean size.", "by_other_methods": {"about": "Enthalpy at 298 K, partly from measurement. The gases and the solid's free atoms are in each method, in Gaussians, with rev-vdW-DF2's vibrations. The atoms condense by their elements' measured enthalpies of sublimation (CRC Handbook, 2000), and a compound forms from its elements in rev-vdW-DF2. It has no spin–orbit coupling, whose lowering of a heavy atom would put deposition further downhill. No rate or simulation uses it. Against the tabulated enthalpies of 12 reductions of gaseous halides and oxides by H₂, the mean absolute error was 0.46 eV (20% of the mean size) in ωB97M-V, 0.55 (23%) in ωB97M(2) and 0.35 (15%) in CCSD(T). So ωB97M-V missed our pass mark (0.5 eV and 15%). On the 26 reactions by which the slabs' methods were checked, the mean absolute error was 0.72 eV (21% of the mean size) in ωB97M-V, 0.85 (25%) in ωB97M(2) and 0.32 (9.4%) in CCSD(T). On the 3 that burn ligands, the mean absolute error was 1.68 eV (2.7% of the mean size) in ωB97M-V, 1.68 (2.7%) in ωB97M(2) and 0.32 (2.1%) in CCSD(T) (on the 1 that gave a value). No scored case had Rh or Ir.", "enthalpy_at_25_°C_eV": {"CCSD(T)": -6.95, "ωB97M-V": -6.99, "ωB97M(2)": -6.43}}}, "doses": [{"dose": "WF6", "sum": "WF6(g) → W(s) + 6 F*", "steps": [{"step": "WF6(g) → WF6*", "rev-vdW-DF2": [-1.14, 0.0, 3.7, 3.6, 3.6], "r²SCAN+rVV10": [-1.62, 0.0, 3.7, 3.6, 3.6], "optB88-vdW": [-1.32, 0.0, 3.7, 3.6, 3.6], "RPBE": [-0.17, 0.0, 2.7, 2.5, 2.5]}, {"step": "WF6* → WF5* + F*", "rev-vdW-DF2": [-1.99, 0.0, 13.0, 13.1, 13.1], "r²SCAN+rVV10": [-2.14, 0.0, 13.0, 13.1, 13.1], "optB88-vdW": [-1.86, 0.0, 13.0, 13.1, 13.1], "RPBE": [-1.49, 0.0, 12.4, 12.1, 12.0], "bonds_at_the_saddle": "W–F 2.18 Å", "log10_prefactor": 13.1}, {"step": "WF5* → WF4* + F*", "rev-vdW-DF2": [-0.54, 0.29, 9.2, 9.8, 10.1], "r²SCAN+rVV10": [-0.55, 0.28, 9.3, 9.9, 10.2], "optB88-vdW": [-0.55, 0.28, 9.3, 9.9, 10.2], "RPBE": [-0.55, 0.35, 8.5, 9.2, 9.6], "bonds_at_the_saddle": "W–F 2.09 Å", "log10_prefactor": 12.3}, {"step": "WF4* → WF3* + F*", "rev-vdW-DF2": [-0.26, 0.67, 5.8, 7.1, 7.9], "r²SCAN+rVV10": [-0.26, 0.74, 5.1, 6.5, 7.4], "optB88-vdW": [-0.24, 0.67, 5.8, 7.1, 7.9], "RPBE": [-0.27, 0.73, 5.3, 6.6, 7.5], "bonds_at_the_saddle": "W–F 2.48 Å", "log10_prefactor": 13.0}, {"step": "WF3* → WF2* + F*", "rev-vdW-DF2": [-0.03, 0.67, 6.2, 7.4, 8.3], "r²SCAN+rVV10": [-0.02, 5.6, 6.9, 7.9], "optB88-vdW": [-0.03, 0.66, 6.3, 7.5, 8.4], "RPBE": [0.12, 0.59, 7.0, 8.1, 8.8], "bonds_at_the_saddle": "W–F 2.92 Å", "log10_prefactor": 13.3}, {"step": "WF2* → WF* + F*", "rev-vdW-DF2": [0.23, 0.71, 5.9, 7.2, 8.1], "r²SCAN+rVV10": [0.23, 0.79, 5.0, 6.5, 7.5], "optB88-vdW": [0.23, 0.71, 5.9, 7.2, 8.2], "RPBE": [0.08, 0.51, 8.1, 9.0, 9.7], "bonds_at_the_saddle": "W–F 2.59 Å", "log10_prefactor": 13.5}, {"step": "WF* → W* + F*", "rev-vdW-DF2": [0.62, 0.96, 2.4, 4.1, 5.4], "r²SCAN+rVV10": [1.06, 1.3, 3.2, 4.6], "optB88-vdW": [0.61, 0.93, 2.6, 4.4, 5.6], "RPBE": [0.86, 1.13, 0.5, 2.6, 4.1], "bonds_at_the_saddle": "W–F 3.23 Å", "log10_prefactor": 12.5}, {"step": "W* → W(s)", "reaction_energy_eV": {"rev-vdW-DF2": -1.3, "r²SCAN+rVV10": -1.36, "optB88-vdW": -1.22, "RPBE": -1.2}}]}, {"dose": "SiH(CH3)3", "sum": "6 SiH(CH3)3(g) + 6 F* → 6 SiF(CH3)3(g) + 3 H2(g)", "steps": [{"step": "SiH(CH3)3(g) → Si(CH3)3* + H*", "times": "6", "note": "No minimum was found for SiH(CH3)3*, whose pieces stand for it.", "rev-vdW-DF2": [-1.95, 0.0, 5.0, 4.9, 4.9], "r²SCAN+rVV10": [-2.4, 0.0, 5.0, 4.9, 4.9], "optB88-vdW": [-1.78, 0.0, 5.0, 4.9, 4.9], "RPBE": [-0.77, 0.0, 5.0, 4.9, 4.9]}, {"step": "Si(CH3)3* + F* → SiF(CH3)3*", "times": "6", "rev-vdW-DF2": [0.49, 1.17, 0.6, 2.9, 4.4], "r²SCAN+rVV10": [0.67, 1.28, -0.6, 1.8, 3.5], "optB88-vdW": [0.29, 1.07, 1.6, 3.7, 5.1], "RPBE": [-0.06, 1.02, 2.2, 4.1, 5.5], "bonds_at_the_saddle": "Si–F 1.78 Å", "log10_prefactor": 13.1}, {"step": "SiF(CH3)3* → SiF(CH3)3(g)", "times": "6", "rev-vdW-DF2": [0.54, 0.54, 10.8, 11.6, 12.2], "r²SCAN+rVV10": [0.7, 0.7, 9.1, 10.2, 10.9], "optB88-vdW": [0.64, 0.64, 9.7, 10.7, 11.4], "RPBE": [-0.2, 0.0, 13.0, 13.1, 13.1], "log10_prefactor": 16.4}, {"step": "2 H* → H2*", "times": "3", "rev-vdW-DF2": [1.03, 1.07, 2.5, 4.6, 6.0], "r²SCAN+rVV10": [1.21, 1.23, 0.6, 3.0, 4.8], "optB88-vdW": [1.0, 1.05, 2.8, 4.7, 6.1], "RPBE": [1.01, 1.06, 2.7, 4.7, 6.1], "bonds_at_the_saddle": "H–H 1.05 Å", "log10_prefactor": 14.0}, {"step": "H2* → H2(g)", "times": "3", "rev-vdW-DF2": [0.43, 0.43, 10.3, 11.0, 11.5], "r²SCAN+rVV10": [0.58, 0.58, 8.8, 9.7, 10.4], "optB88-vdW": [0.37, 0.37, 11.0, 11.5, 11.9], "RPBE": [0.25, 0.25, 12.2, 12.6, 12.8], "log10_prefactor": 14.8}]}]}, "competing_reactions": {"fastest_steps_of_each_reactant_and_ligand": {"WF6*": [{"step": "WF6* → WF5* + F*", "values": "as above"}, {"step": "WF6* + Si(CH3)3* → WF5* + SiF(CH3)3*", "note": "Its top isn't a converged saddle, but is held where a learned potential's was. In DFT further bonds parted beyond its top.", "rev-vdW-DF2": [-1.5, 6.1, 7.3, 8.2], "r²SCAN+rVV10": [-1.47, 0.68, 5.7, 7.0, 7.9], "optB88-vdW": [-1.57, 0.58, 6.9, 8.0, 8.7], "RPBE": [-1.55, 0.9, 3.5, 5.1, 6.3], "log10_prefactor": 13.0}, {"step": "WF6* + Si* → WF5* + SiF*", "rev-vdW-DF2": [-2.3, 5.5, 6.9, 7.8], "r²SCAN+rVV10": [-2.44, 0.83, 4.4, 5.9, 7.0], "optB88-vdW": [-2.15, 0.71, 5.7, 7.0, 7.9], "RPBE": [-2.02, 6.3, 7.5, 8.3], "bonds_at_the_saddle": "W–F 2.07 Å, F–Si 1.99 Å", "log10_prefactor": 13.2}, {"step": "WF6* → WF6(g)", "rev-vdW-DF2": [1.14, 1.14, 3.7, 5.6, 7.0], "r²SCAN+rVV10": [1.62, 1.62, -1.5, 1.4, 3.4], "optB88-vdW": [1.32, 1.32, 1.8, 4.1, 5.7], "RPBE": [0.17, 0.17, 13.0, 13.1, 13.1], "log10_prefactor": 15.7}]}, "the_precursor_alone": {"about": "One dose and purge of the precursor on the clean face at 400 °C, in rev-vdW-DF2's simulation.", "gases_given_off_less_taken_up_per_nm2": {"WF6(g)": -2.4, "WF5(g)": 0.21}, "left_on_each_nm2": {"F*": 13}, "doubt": "For its gases to leave at 400 °C, the model's crowding has to weaken their binding: WF5's by at least 1.1 eV. On a real face they may stay, or react in another way.", "one_of_its_routes": "WF6(g) → W(s) + 6 F*", "steps": [{"step": "WF6(g) → WF6*", "values": "as above"}, {"step": "WF6* → WF5* + F*", "values": "as above"}, {"step": "WF5* → WF4* + F*", "values": "as above"}, {"step": "WF4* → WF3* + F*", "values": "as above"}, {"step": "WF3* → WF2* + F*", "values": "as above"}, {"step": "WF2* → WF* + F*", "values": "as above"}, {"step": "WF* → W* + F*", "values": "as above"}, {"step": "W* → W(s)", "values": "as above"}]}, "by_thermodynamics": {"about": "Each reactant's most favourable overall reaction by itself or with the film, whatever its rate, among the calculated solids and this network's gases, by rev-vdW-DF2's free energy at 300 °C.", "WF6": "none", "SiH(CH3)3": {"reaction": "7/2 W(s) + SiH(CH3)3(g) → 1/2 WSi2(s) + 3 WC(s) + 5 H2(g)", "electronic energy, and free energy at 200, 300 and 400 °C with each gas at 1 bar, in eV": {"rev-vdW-DF2": [0.3, -2.46, -2.84, -3.24], "r²SCAN+rVV10": [0.85, -1.9, -2.29, -2.68], "optB88-vdW": [0.62, -2.13, -2.52, -2.91], "RPBE": [1.67, -1.08, -1.46, -1.86]}, "agreement": "The functionals agree on the sign at 300 °C, where they differ by up to 1.38 eV, or 61% of its mean size."}}, "decomposition_in_the_gas": {"method": "Single points in Gaussian bases in our DFT code, on PBE0-D3(BJ) structures, for the single steps that a search with the learned potential OrbMol-v2 found likeliest. Saddles have transition-state theory's rates, and bonds that break without one a ceiling, from rejoining at every collision. The rates are for 10 Pa of the vapour in 100 Pa of N2, and are forward ones alone, so less is lost where the products rejoin. Surfaces, chains and routes of several steps aren't counted, and can be far faster. Against 5 measured rates of silanes' and aluminium alkyls' eliminations at high pressure, the rates were off by a mean factor of 18.1 in ωB97M-V, 19.8 in PBE0-D3(BJ) and 86.0 in r²SCAN-D4. As free-energy barriers, in ωB97M-V, 8 differences between them of over 0.2 eV (0.68 on average) were 29% off, and 100% had the right sign. So ωB97M-V missed our pass mark (tenfold, with differences under 50% off and 85% right in sign). No transition metal's rate was checked, nor the slowing at low pressure. These rates aren't in the simulation.", "WF6": {"fastest_at_400_°C": "WF6 → WF5 + F", "log10 of a ceiling on the calculated channels' forward rate per second at 200, 300 and 400 °C": {"ωB97M-V": [-33.5, -24.4, -18.0], "PBE0-D3(BJ)": [-33.9, -24.7, -18.2], "r²SCAN-D4": [-38.8, -28.7, -21.6], "ωB97M(2)": [-34.9, -25.5, -18.9], "CCSD(T)": [-35.2, -25.7, -19.1]}}, "SiH(CH3)3": {"fastest_at_400_°C": "SiH(CH3)3 → Si(CH3)2 + CH4", "log10 of the calculated channels' forward rate per second at 200, 300 and 400 °C": {"ωB97M-V": [-21.5, -15.3, -10.8], "PBE0-D3(BJ)": [-20.0, -14.0, -9.5], "r²SCAN-D4": [-19.3, -13.0, -8.4], "ωB97M(2)": [-22.0, -15.7, -11.0], "CCSD(T)": [-21.1, -14.9, -10.3]}}}}, "simulated_growth": {"about": "Simulated every 25 °C. Growth is the metal's atoms a nm² in the last cycle, and counts from 0.15. It's unlimited, as in chemical vapour deposition, if it's over 30 or if a dose of the precursor by itself still deposits over a quarter as much after 200 to 1,900 s of it, on the shared steps, which lack any traps or routes that this cycle's add. That deposit may then still be changing, by tenfold or more. What one reactant deposits otherwise is named at about that share, and etching is a net loss of the metal. Such rates assume an endless supply of gas. Self-limited growth needn't be saturated, since the cycle may clear the residues that stop a reactant by itself. A window is where growth is self-limited, the metal's share of the deposit is within 9 at.% of the film's, the precursor doesn't go on depositing with its residues, and no foreign solid is named. One is named only if it's favoured at the end of every dose (in unlimited growth, of the precursor's), among the elements and the incomplete set of compounds, nearly all binary, that were calculated. The face also has to hold over one atom a nm² of each of its foreign elements, even if only in whole ligands, so a solid may be favoured within a window too. Of several, the one that gains most for each of its atoms is named, though another may be more stable. All four functionals put every checked deposition from a halide, a carbonyl or RuO4 too far uphill, by about half of its enthalpy's mean size, so a lack of growth, or etching, may be false even where they agree.", "rev-vdW-DF2": {"outcomes": {"50 to 650 °C": "no growth of W, with solid C favoured"}, "°C": [100, 150, 200, 250, 300, 350, 400], "W in a cycle": [0, 0, 0, 0, 0, 0, 0], "W from the precursor alone": [0, 0, 0, 0.028, 0.01, 0, 0], "at_400_°C_where_the_cycles_give_no_growth": {"left_on_each_nm2": {"C2*": 7.0, "SiCH3*": 6.5, "Si*": 0.38}}}, "r²SCAN+rVV10": {"outcomes": {"50 to 650 °C": "no growth of W, with solid C favoured"}, "°C": [100, 150, 200, 250, 300, 350, 400], "W in a cycle": [0.02, 0, 0, 0, 0, 0, 0], "W from the precursor alone": [0, 0, 0, 0, 0.016, 0, 0], "still_changing_in_the_last_cycle": "100 °C", "at_400_°C_where_the_cycles_give_no_growth": {"left_on_each_nm2": {"C2*": 7.0, "SiCH3*": 6.5, "Si*": 0.25}}}, "optB88-vdW": {"outcomes": {"50 to 650 °C": "no growth of W, with solid C favoured"}, "°C": [100, 150, 200, 250, 300, 350, 400], "W in a cycle": [0, 0, 0, 0, 0, 0, 0], "W from the precursor alone": [0, 0, 0, 0.028, 0, 0, 0], "at_400_°C_where_the_cycles_give_no_growth": {"left_on_each_nm2": {"C2*": 7.0, "SiCH3*": 6.2, "Si*": 0.73}}}, "RPBE": {"outcomes": {"50 to 650 °C": "no growth of W, with solid C favoured"}, "°C": [100, 150, 200, 250, 300, 350, 400], "W in a cycle": [0, 0, 0, 0, 0, 0, 0], "W from the precursor alone": [0, 0, 0.0093, 0.0079, -0.041, -0.28, -1.3], "still_changing_in_the_last_cycle": "100 °C", "at_400_°C_where_the_cycles_give_no_growth": {"left_on_each_nm2": {"C2*": 7.0, "SiCH3*": 4.9, "Si*": 0.077}}}, "rev-vdW-DF2, if every adsorbate crowds every other": {"50 to 100 °C": "no growth of W", "125 to 225 °C": "no growth of W, with solid WC favoured", "250 to 450 °C": "no growth of W, with solid C favoured", "475 °C": "no growth of W", "500 to 650 °C": "no growth of W, with solid C favoured"}, "rev-vdW-DF2, if a metal atom can join or leave the film with one halogen, as at a kink": {"50 to 650 °C": "no growth of W, with solid C favoured"}}, "one_simulated_cycle": {"about": "Cycle 100 of rev-vdW-DF2's simulation at 400 °C, on each nm². Only the largest amounts are given.", "doses": [{"dose": "WF6", "gases_given_off_less_taken_up": {}, "left_after_its_purge": {"C2*": 7.0, "SiCH3*": 6.5, "Si*": 0.38}}, {"dose": "SiH(CH3)3", "gases_given_off_less_taken_up": {}, "left_after_its_purge": {"C2*": 7.0, "SiCH3*": 6.5, "Si*": 0.38}}]}, "simulated_window_up_to_400_°C": {"rev-vdW-DF2": "none", "r²SCAN+rVV10": "none", "optB88-vdW": "none", "RPBE": "none", "agreement": "No functional has one.", "rev-vdW-DF2, if every adsorbate crowds every other": "none", "rev-vdW-DF2, if a metal atom can join or leave the film with one halogen, as at a kink": "none"}}